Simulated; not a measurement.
{"formula": "GeBSe4", "space_group": "I4_1/a", "property": "relaxed structure and formation energy", "method": {"name": "r²SCAN+rVV10", "program": "dft", "known_error": "On layered crystals in our tests, it missed measured formation enthalpies by 0.08 eV per atom and volumes by 1.9% on average. Its competing phases and elements may have used any of our builds. Put on one zero, their energies agreed within 0.13 meV per atom in nine of ten, but about one magnetic run in fifty ended in another state."}, "notes": ["The hull is built from a list of measured and predicted phases of these elements, in the same method. Most of those were relaxed by a learned potential and then loosely by DFT, which in a few left the potential's cell as it was.", "The states at the Fermi level are averaged over about 0.1 eV.", "Our list of phases has no other structure of this formula, so none was compared."], "values": {"formation_energy_eV_per_atom": -0.159, "energy_above_hull_meV_per_atom": 77, "cohesive_energy_eV_per_atom": 3.69, "band_gap_eV": 0.0, "states_at_fermi_level_per_eV_per_atom": 0.39, "unenhanced_sommerfeld_coefficient_mJ_per_K2_per_mol_of_atoms": 0.93, "density_g_per_cm3": 4.9, "volume_Å3_per_atom": 22.57, "magnetic_order": "none", "dimensions_of_bonding": 2, "is_polar": false, "nearest_neighbours_Å": {"B–Se": 2.08, "Ge–Se": 2.36}, "neighbours": {"Ge": "4 Se at 2.36 Å [GeSe₄ tetrahedron]", "B": "4 Se at 2.08 Å", "Se": "1 B at 2.08 Å and 1 Ge at 2.36 Å (B–Se–Ge 101°)"}, "lowest_mixture_of_other_formulas": [{"formula": "BSe2", "space_group": "P2_1/c", "share_of_atoms": 0.5, "formation_energy_eV_per_atom": -0.17, "structure_is_from": "the Materials Project"}, {"formula": "GeSe2", "space_group": "I-42d", "share_of_atoms": 0.5, "formation_energy_eV_per_atom": -0.301, "structure_is_from": "the Materials Project"}], "energy_above_that_mixture_meV_per_atom": 77}, "structure": {"origin_choice": 2, "cell": {"a": 4.836, "c": 23.168}, "sites": [["Ge", "4a", 0, 0.25, 0.125], ["B", "4b", 0, 0.25, 0.625], ["Se", "16f", 0.2226, 0.0251, 0.6857]], "relaxed_in": "r²SCAN+rVV10", "before_relaxation": {"source": "a calculated one from the Alexandria database", "space_group": "P-1", "cell": {"a": 4.878, "b": 4.879, "c": 13.829, "alpha": 79.98, "beta": 79.96, "gamma": 89.98}, "sites": [["Ge", "2i", 0.1292, 0.3796, 0.2492], ["B", "2i", 0.3708, 0.1204, 0.751], ["Se", "2i", 0.0971, 0.8467, 0.8569], ["Se", "2i", 0.2021, 0.3941, 0.6449], ["Se", "2i", 0.3554, 0.0483, 0.3551], ["Se", "2i", 0.4602, 0.7104, 0.1431]]}}, "notes_on_the_results": {"notes": ["DFT reaches this structure both by itself and after a learned potential has taken the relaxation's first steps. No distortion of lower symmetry was looked for, except any that an order of spins or orbitals brings, so the crystal may be unstable against one.", "The crystal's relaxation began in space group P-1 with 12 atoms in the primitive cell, and ended within 0.03 Å of the higher symmetry of space group I4_1/a.", "Through its 4 Se, Ge shares corners with 4 B. Through its 4 Se, B shares corners with 4 Ge.", "The strongest bonds, judged by their lengths, form layers, and the shortest contact between those is Se–Se at 3.70 Å.", "The formation energy is relative to diamond Ge, α-rhombohedral B and trigonal Se.", "No moments survive from a start with parallel spins."]}, "run_times": {"relaxation_and_ground_state": ["The learned potential PET-MAD, first guess at the structure, which DFT may not use (12 atoms): 10 s on 4 vCPUs (AMD EPYC).", "r²SCAN+rVV10 single point, 4 runs (12 atoms): from 9 s (40 k-points, spin-polarised) to 13 s (144 k-points, spin-polarised, light settings) on 16 vCPUs (AMD EPYC), summing to 41 s.", "r²SCAN+rVV10 relaxation, 5 runs (12 atoms): from 13 s (60 k-points, 5 steps) to 39 s (360 k-points, 5 steps) on 16 vCPUs (AMD EPYC), summing to 2.2 min.", "r²SCAN+rVV10 single point with band energies (12 atoms, 168 k-points, bands at 469 k-points): 26 s on 16 vCPUs (AMD EPYC).", "Together these used 54 vCPU-minutes."]}}